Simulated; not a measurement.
{"formula": "Tl3NpF7", "space_group": "Cm", "property": "band gap", "method": {"name": "HSE06, without phonons or spin–orbit coupling", "program": "dft", "known_error": "We have no test on such magnets, and in our tests on four magnetic dioxides of actinides HSE06 missed the measured gap by 0.3 eV on average."}, "notes": ["Whether the gap is direct is judged in the zone of the magnetic cell, which is twice as large as the crystal's primitive cell and folds its bands.", "Spin–orbit coupling, which is left out, splits a partly filled f shell, and may change this gap markedly.", "The remaining notes are on the crystal's structure and ground state.", "A partly filled 5f shell has several states in r²SCAN, and a calculation can end in one that is up to 0.1 eV per atom above the lowest, with another gap and another ranking of the magnetic orders.", "The ground state's moments on neptunium are the spins alone, without the orbital moments that spin–orbit coupling brings. The real moments on neptunium, and their order, may be quite different, or they may vanish.", "r²SCAN puts the filled 5f levels of neptunium too high and the empty ones too low, so the real gap may be much wider than r²SCAN's, as it was by 1.5 to 2 eV in our tests of three dioxides.", "r²SCAN can choose the wrong magnetic order, or give one to a crystal that really has none."], "values": {"band_gap_eV": 4.08, "gap_type": "direct", "least_direct_gap_eV": 4.08, "band_gap_with_spin_orbit_eV": null}, "structure": {"cell": {"a": 8.567, "b": 8.421, "c": 7.054, "beta": 118.47}, "sites": [["Tl", "2a", 0, 0, 0], ["Tl", "4b", -0.0047, 0.2455, 0.5238], ["Np", "2a", 0.5435, 0, 0.0602], ["F", "2a", 0.398, 0, 0.2494], ["F", "2a", 0.635, 0, 0.8135], ["F", "2a", 0.8552, 0, 0.2358], ["F", "4b", 0.1388, 0.2759, 0.2573], ["F", "4b", 0.359, 0.1754, 0.841]], "relaxed_in": "r²SCAN", "starting_structure": "a calculated one from the Alexandria database"}, "ground_state": {"method": "r²SCAN", "program": "dft", "energy_above_hull_meV_per_atom": 2, "band_gap_eV": 1.93, "band_gap_with_spin_orbit_eV": 1.78, "magnetic_order": "antiferromagnetic"}, "notes_on_the_results": {"notes": ["HSE06 with spin–orbit coupling isn't set up here for magnets. The change that the coupling makes in r²SCAN would leave a gap of 3.93 eV, but what it does to this partly filled shell there needn't hold in HSE06."]}, "run_times": {"this_property": ["HSE06 single point with band energies, 2 runs (22 atoms, 18 k-points, bands at 9 k-points, spin-polarised): 12 to 25 min each on 16 vCPUs.", "PBEsol+U single point, 2 runs (22 atoms, 8 k-points, spin-polarised): 41 s to 2.4 min each on 4 vCPUs (Intel Xeon).", "PBEsol+U single point (22 atoms, 8 k-points, spin-polarised): 40 s on 16 vCPUs (AMD EPYC).", "PBEsol+U search for the lowest filling of the orbitals (22 atoms, 8 k-points, spin-polarised, light settings): 10 min on 4 vCPUs (Intel Xeon).", "Together these used 11 vCPU-hours."]}}